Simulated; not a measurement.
{"formula": "Ag2BeSnSe4", "space_group": "I-42m", "property": "point defect", "of": {"defect": "Sr on Ag's site"}, "method": {"name": "HSE06 supercell at one k-point, with the atoms held where r²SCAN+rVV10 left them after a search in PBEsol, and corrected for its size", "program": "VASP 6.6.1, with our DFT code for the band gap and the permittivities, and pydefect 0.10.1 for the correction"}, "notes": ["Only the nearest neighbours are listed, so longer bonds may be left out.", "The remaining notes are on the crystal's structure and ground state.", "The ground state's two gaps alone don't show whether spin–orbit coupling has inverted the bands.", "r²SCAN+rVV10 puts Cu's and Ag's filled d levels too high, so such a compound's gap is typically 0.6 to 1.1 eV too narrow, and can close."], "caution": "Some of these results are doubtful; see the notes after them.", "values": {"host_band_gap_eV": 0.72, "stable_charges": [1, 0], "further_charges_may_be_stable": true, "transition_levels": [{"charges": "+1/0", "above_valence_band_eV": null, "below_conduction_band_eV": null}]}, "structure": {"cell": {"a": 5.52, "c": 12.643}, "sites": [["Ag", "4d", 0, 0.5, 0.25], ["Be", "2a", 0, 0, 0], ["Sn", "2b", 0, 0, 0.5], ["Se", "8i", 0.2254, 0.2254, 0.1116]], "relaxed_in": "r²SCAN+rVV10", "starting_structure": "a calculated one, made by putting other elements into a structure from the Materials Project or the Crystallography Open Database and relaxing it with the learned potential PET-OMat"}, "ground_state": {"method": "r²SCAN+rVV10", "program": "our DFT code", "energy_above_hull_meV_per_atom": 54, "magnetic_order": "none"}, "notes_on_the_results": {"notes": ["Charges from +1 to −1 were calculated, in a supercell of 48 atoms whose images lie 10.8 Å apart. There, at one mean-value k-point, away from Γ, VASP relaxed ten defect structures with PBEsol, and then, with r²SCAN+rVV10, the best at each charge that the defect held. A relaxation stops, often at its first step in the second functional, once it is predicted to gain under 4 meV more in the first or 8 meV in the second, and that gain is counted. One that runs out of steps may have up to 50 meV left. The size correction (after Kumagai and Oba) uses a static permittivity of 9.5 to 12.0 by axis, from our DFT code's perturbation theory with r²SCAN. That functional gives this crystal a direct gap of only 0.19 eV, so the permittivity is a rough one, from a coarse k-mesh that avoids the points of high symmetry.", "VASP then ran HSE06 on two of the defect's structures and on the perfect cell, with the atoms held. Those are the states that were stable in r²SCAN or might become so, and the hybrid hasn't tested any other charge. The valence-band top is the perfect cell's highest level, moved by r²SCAN's step from its k-point to the true top, and the gap of 0.7 eV is HSE06's by our DFT code. These values leave out spin–orbit coupling, which narrows the ground state's gap by 0.06 eV.", "As the Fermi level rises through the gap, the defect's charge goes from +1 to 0. (+1/0) isn't settled: at a charge of 0, not every starting structure settled in the search for a distortion that traps its electron. It isn't known whether the defect can turn negative.", "Counting from the valence-band top, the study from r²SCAN+rVV10's energies, in the same gap, has (+1/0) not settled.", "At a charge of +1, it has 4 Se at 2.87 Å, where Ag had 4 Se at 2.63 Å.", "In HSE06 some of the charge is in a band at a charge of 0, so that state is left out.", "These further numbers aren't settled. A state at a charge of 0 isn't counted, since some of the charge is in a band. If it is counted, then by HSE06's own states, at +1 and 0, (+1/0) lies 0.20 eV inside the conduction band. The energy of so spread an electron depends on the cell. At its one k-point, the perfect crystal's lowest empty level lies 0.52 eV above the conduction-band bottom, and the electron gains up to 0.11 eV by exchange with itself."], "on_the_method": {"known_error": "Twenty donors' levels were 0.13 eV from measured ones on average, but the eight deeper than 0.1 eV were 0.3 off and the worst 1.2."}}, "run_times": {"this_property": ["Our DFT code, r²SCAN single point, 2 runs (8 atoms): 7 s (75 k-points) and 14 s (200 k-points) on 4 vCPUs (AMD EPYC).", "Our DFT code, r²SCAN single point with band energies, 3 runs (8 atoms, 147 k-points): from 9 s (bands at 3 k-points) to 18 s (bands at 70 k-points) on 4 vCPUs (AMD EPYC), summing to 37 s.", "Our DFT code, HSE06 single point with band energies, 2 runs (8 atoms, 75 k-points): 51 s (bands at 1 k-point) and 80 s (bands at 3 k-points) on 16 vCPUs (AMD EPYC).", "Our DFT code, HSE06 single point (8 atoms, 75 k-points): 19 s on 16 vCPUs (AMD EPYC).", "Our DFT code, r²SCAN single point with band energies (8 atoms, 147 k-points, bands at 4 k-points): 10 s on 4 vCPUs (Intel Xeon 6975P-C).", "Our DFT code, r²SCAN DFPT permittivity and Born charges with their ground state (8 atoms, 75 k-points): 32 min on 4 vCPUs (Intel Xeon Platinum 8124M).", "Our DFT code, r²SCAN DFPT Γ-point phonons with their ground state (8 atoms, 75 k-points): 54 min on 4 vCPUs (Intel Xeon 6975P-C).", "pydefect, finite-size charge corrections, 11 runs: 2 s each on 4 vCPUs (AMD EPYC), summing to 22 s.", "Its runs, timed or not, include those on the perfect crystal, and the semilocal search for the defect's structures."]}}